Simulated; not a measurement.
{"formula": "DyCuGe", "space_group": "P6_3mc", "property": "sound speeds, the Debye temperature, and rough estimates of the thermal conductivity", "method": {"name": "Christoffel's equation for sound, starting from the crystal as relaxed in MS2", "program": "VASP 6.6.1", "run_in": "MS2", "by_quantity": ["Debye temperature, longitudinal speed of sound, transverse speed of sound: MS2, from the elastic constants"], "in_general": "The elastic constants, from strained cells in the ground state's own method, give the speeds and the Debye temperature. Cahill's model gives the conductivity of a glass, and Slack's formula a rough one for the crystal, with no scattering calculated and the anharmonicity guessed from Poisson's ratio. In our test on 51 measured crystals, with r²SCAN's elastic constants, Slack's was typically off by a factor of 2.6, either way. The ground state's own program gives the stresses. Our own scripts fit the elastic constants to them, and apply the published formulas.", "caveats": ["Our PAW files hold the 4f electrons of Dy in the core, as those of a trivalent ion, so its 4f moments and levels are left out unless a method treats that shell by name."]}, "structure": {"cell": {"a": 4.208, "c": 7.078}, "sites": [["Dy", "2a", 0, 0, 0], ["Cu", "2b", "1/3", "2/3", 0.2142], ["Ge", "2b", "1/3", "2/3", 0.7756]], "relaxed_in": "MS2", "starting_structure": "a calculated one from the Materials Project"}, "values": {"longitudinal_sound_speed_of_a_polycrystal_in_km/s": 4.51, "shear_sound_speed_of_a_polycrystal_in_km/s": 2.66, "Debye_mean_of_the_sound_speeds_in_km/s": 2.92, "highest_sound_speed_in_any_direction_in_km/s": 4.8, "lowest_sound_speed_in_any_direction_in_km/s": 2.15, "acoustic_impedance_of_a_polycrystal_in_MRayl": 41.2, "Debye_temperature_from_the_elastic_constants_in_K": 331, "least_lattice_thermal_conductivity_at_300_K_by_Cahill's_model_in_W/(m_K)": 0.74, "lattice_thermal_conductivity_at_300_K_by_Slack's_formula_in_W/(m_K)": null}, "notes_on_the_results": {"notes": ["Sound, from the elastic constants by VASP's MS2: in a polycrystal 4.51 km/s lengthwise and 2.66 in shear, from a bulk modulus of 99.7 GPa, a shear modulus of 64.6 GPa and a density of 9.14 g/cm³. Its acoustic impedance is 41.2 MRayl.", "The three waves' speeds in km/s are 4.77, 2.96 and 2.76 along a; 3.54, 2.96 and 2.96 along c. Over all directions they range from 2.15 to 4.80.", "Debye temperature: 331 K, from a mean speed of 2.92 km/s, which is over the single crystal's directions and weights the slowest waves most.", "Cahill's model gives 0.74 W/(m K) at 300 K for the conductivity that its lattice would have as a glass, which is roughly the least that it could have.", "In MS2 it is a metal, whose electrons carry and scatter heat, so Slack's estimate is left out."]}, "run_times": {"this_calculation": ["The learned potential PET-OMat, finite-difference Hessian to precondition DFT's relaxation, 4 runs (6 atoms): 7 to 9 s each on 4 vCPUs (AMD EPYC), summing to 32 s.", "VASP, MS2 relaxation in a fixed cell for the elastic constants, 2 runs (6 atoms, 2,560 k-points, 3 steps): 12 to 16 min each on 16 vCPUs (AMD EPYC).", "VASP, MS2 relaxation in a fixed cell for the elastic constants, 2 runs (6 atoms, 2,560 k-points, 3 steps): 16 to 26 min each on 32 vCPUs (AMD EPYC).", "Together these used 30 vCPU-hours."]}}